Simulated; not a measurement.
{"formula": "RbLuCoO3", "space_group": "Cmcm", "property": "altermagnetism and spin splitting", "method": {"name": "r²SCAN+U (U = 2.3 eV on Co)", "program": "dft", "known_error": "Its classing of a given order agreed with a second analysis for all 137 antiferromagnets in our tests, so it is as sure as the calculated order and structure."}, "notes": ["The remaining notes are on the crystal's structure and ground state.", "In our tests on oxides, the gap in r²SCAN with a U missed measured ones by 0.5 eV on average, and was about as often too wide as too narrow.", "r²SCAN+U can choose the wrong magnetic order, or give one to a crystal that really has none."], "values": {"is_altermagnet": false, "largest_spin_moment_within_a_sphere_μB": 2.38}, "structure": {"cell": {"a": 3.468, "b": 12.748, "c": 8.961}, "sites": [["Rb", "4c", 0, 0.28, 0.25], ["Lu", "4a", 0, 0, 0], ["Co", "4c", 0, 0.5538, 0.25], ["O", "4c", 0, 0.97, 0.25], ["O", "8f", 0, 0.3935, 0.5496]], "relaxed_in": "r²SCAN+U (U = 2.3 eV on Co)", "starting_structure": "a calculated one from the Open Quantum Materials Database"}, "ground_state": {"method": "r²SCAN+U", "program": "dft", "energy_above_hull_meV_per_atom": 68, "magnetic_order": "antiferromagnetic"}, "notes_on_the_results": {"notes": ["In the calculated order, spins are opposed in all of the Co–Co pairs at 3.47 Å and in all at 4.69 Å. The real crystal's pattern can be another.", "It isn't an altermagnet, since a translation takes one spin's atoms to the other's, which makes the two spins' bands the same at every k-point. None of the orders that were searched is one."]}}